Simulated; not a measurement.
{"formula": "TeSe2", "space_group": "R-3m", "property": "point defect", "of": {"defect": "Al on Te's site"}, "method": {"name": "r²SCAN+rVV10 supercell at one k-point, searched from several starting structures in PBEsol, corrected for its size, and set against HSE06's band edges", "program": "VASP 6.6.1, with our DFT code for the band edges and the permittivity, and pydefect 0.10.1 for the correction", "known_error": "Twenty-four acceptors' levels were 0.26 eV from measured ones on average, and mostly too deep; formation energies were 0.5 eV off for Schottky and Frenkel pairs, nearly all in halides, and a like calculation of neutral oxygen vacancies was 0.8 eV off."}, "notes": ["Charges from −1 to −3 were calculated, in a supercell of 48 atoms whose images lie 11.0 Å apart. There, at one mean-value k-point, away from Γ, VASP relaxed eight defect structures with PBEsol, and then, with r²SCAN+rVV10, the best at each charge that the defect held. A relaxation stops, often at its first step in the second functional, once it is predicted to gain under 4 meV more in the first or 8 meV in the second, and that gain is counted. One that runs out of steps may have up to 50 meV left. The size correction (after Kumagai and Oba) uses a static permittivity of 10 to 165 by axis, from our DFT code's perturbation theory with r²SCAN. That functional gives this crystal a direct gap of only 0.25 eV, so the permittivity is a rough one, from a coarse k-mesh that avoids the points of high symmetry.", "Only the nearest neighbours are listed, so longer bonds may be left out.", "The remaining notes are on the crystal's structure and ground state.", "The ground state's two gaps alone don't show whether spin–orbit coupling has inverted the bands.", "With spin–orbit coupling a gap in r²SCAN+rVV10 is usually too narrow, unless the bands are inverted, so it needn't be nearer the real one than the gap without."], "caution": "Some of these results are doubtful; see the notes after them.", "structure": {"cell": {"a": 3.937, "c": 18.792}, "sites": [["Te", "3a", 0, 0, 0], ["Se", "6c", 0, 0, 0.2448]], "relaxed_in": "r²SCAN+rVV10", "starting_structure": "a calculated one from the Alexandria database"}, "values": {"host_band_gap_eV": 0.41, "stable_charges": [0, -1], "further_charges_may_be_stable": true, "transition_levels": [{"charges": "0/-1", "above_valence_band_eV": 0.0, "below_conduction_band_eV": 0.41, "kind": "shallow acceptor"}], "formation_energy_with_fermi_level_at_valence_band_top_eV": {"0": 0.39, "-1": 0.39}, "formation_energy_with_fermi_level_in_mid_gap_eV": 0.19, "growth_for_these_energies": {"favours_the_defect": "most", "chemical_potentials_from_elements_at_0_K_eV": {"Al": -2.5, "Te": -0.03}, "in_equilibrium_with": ["the phases into which the crystal would decompose, in its place", "elemental Se", "solid TeSe from the Materials Project", "solid Al₂TeSe₄ from Alexandria"]}}, "ground_state": {"method": "r²SCAN+rVV10", "program": "our DFT code", "energy_above_hull_meV_per_atom": 19, "magnetic_order": "none"}, "notes_on_the_results": {"notes": ["Aligned by the mean electrostatic potential, HSE06's valence-band top lies 0.11 eV below r²SCAN+rVV10's, and its conduction-band bottom 0.08 eV above r²SCAN+rVV10's, whose gap is 0.22 eV with the supercell's settings. These values leave out spin–orbit coupling, which narrows the ground state's gap by 0.12 eV. Unless it is said below, a deep level stays put while those edges move, so its depth changes by that edge's shift.", "The level (0/−1) is shallow: no supercell had that charge, and a hydrogen-like model with a calculated band mass of 0.67 free-electron masses binds it by under 0.01 eV.", "At a charge of −1, it has 6 Se at 2.56 to 2.60 Å, where Te had 6 Se at 2.82 Å.", "These energies put the crystal 15 meV per atom above its competing phases of other formulas, which is within the functional's error, so it is taken as level with them, which narrows the chemical potentials' range or fixes them.", "No run was made at a charge of 0, so a deeper state there isn't ruled out. No run was made at a positive charge, since the search stops where PBEsol shows no level of the defect's own for more holes, so such a state isn't ruled out.", "With the Fermi level less than 0.02 eV below the conduction-band bottom its energy is below zero, so it would form until it had pushed the Fermi level back.", "The remaining notes are on the crystal's structure and ground state.", "The crystal lies 19 meV per atom above another structure of this formula, one from the Materials Project in space group C2, whose strongest bonds, judged by their lengths, form chains.", "In r²SCAN+rVV10, a gap as narrow as this crystal's is often half the real one, or less."]}, "run_times": {"this_property": ["Our DFT code, r²SCAN single point, 2 runs (3 atoms): 6 s (108 k-points) and 6 s (500 k-points) on 4 vCPUs (AMD EPYC).", "Our DFT code, r²SCAN single point with band energies, 5 runs (3 atoms, 256 k-points): from 5 s (bands at 15 k-points) to 9 s (bands at 156 k-points) on 4 vCPUs (AMD EPYC), summing to 31 s.", "Our DFT code, HSE06 single point with band energies, 2 runs (3 atoms, 196 k-points, bands at 3 k-points): 26 to 27 s each on 16 vCPUs (AMD EPYC).", "Our DFT code, r²SCAN DFPT permittivity and Born charges with their ground state (3 atoms, 108 k-points): 91 s on 4 vCPUs (AMD EPYC).", "Our DFT code, r²SCAN DFPT Γ-point phonons with their ground state (3 atoms, 108 k-points): 2.6 min on 4 vCPUs (AMD EPYC).", "pydefect, finite-size charge corrections, 10 runs: 2 to 4 s each on 4 vCPUs (AMD EPYC), summing to 33 s.", "Its runs, timed or not, include those on the perfect crystal, and any on an element, but not those behind its hull of competing phases."]}}